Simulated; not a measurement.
{"formula": "GdNbO4", "space_group": "C2/c", "property": "core-level binding energy in X-ray photoemission", "of": {"line": "O 1s"}, "method": {"name": "HSE06 without the valence electrons' spin–orbit coupling, with a core electron taken out of one atom in a supercell of 72 atoms, and the valence electrons relaxed (ΔSCF)", "program": "dft", "known_error": "In our tests without moments, this calculation in HSE06 missed 25 measured lines of B to Ti by 0.45 eV on average, mostly on the low side."}, "notes": ["The spins were started in the crystal's antiferromagnetic order.", "The hole leaves the supercell charged. The DFT code adds 0.42 eV for its periodic images, with the electrons' permittivity of 4.8 to 5.4 that it gives in PBEsol.", "Counted from the valence band's top, an energy tells as much of that top as of the atom's charge, and a spectrum that is counted from the Fermi level would lie higher.", "The sites of O are numbered as the structure lists them, and a value without a site is the mean over its atoms.", "The energies are the calculation's own, with no measured line to set their scale. In the supercell, the DFT code's search for a lower state of the electrons was off. Satellites, vibrations and surfaces are left out.", "The remaining notes are on the crystal's structure and ground state.", "In a wide-gap oxide of Ti, V, Nb, Ta, Mo or W, the gap in r²SCAN is typically 0 to 15% below the measured edge of absorption, by our tests.", "r²SCAN can choose the wrong magnetic order, or give one to a crystal that really has none."], "structure": {"cell": {"a": 7.151, "b": 11.119, "c": 5.127, "beta": 131.61}, "sites": [["Gd", "4e", 0, 0.1286, 0.25], ["Nb", "4e", 0, 0.6071, 0.25], ["O", "8f", 0.1571, 0.2909, 0.6612], ["O", "8f", 0.2444, 0.4674, 0.1969]], "relaxed_in": "r²SCAN", "starting_structure": "a calculated one from the Materials Project"}, "values": {"binding_energy_from_the_valence_band_top_eV": 526.36, "binding_energy_from_the_valence_band_top_by_site_eV": {"O1": 526.34, "O2": 526.38}, "counted_from": "the valence band's top"}, "ground_state": {"method": "r²SCAN", "program": "dft", "energy_above_hull_meV_per_atom": 0, "magnetic_order": "antiferromagnetic"}, "notes_on_the_results": {"notes": ["The same calculation in plain r²SCAN gives a mean of 527.75 eV. Part of that difference is the core's own, and alike in all of the element's crystals."]}, "run_times": {"this_property": ["HSE06 single point (12 atoms, 36 k-points, spin-polarised): 34 s on 16 vCPUs (AMD EPYC).", "PBEsol DFPT permittivity and Born charges with their ground state (12 atoms, 60 k-points, 72-point k-mesh for the field's response in a reduced basis, 192-point k-mesh for the sum of the electric susceptibility, spin-polarised): 99 s on 16 vCPUs (AMD EPYC).", "pydefect, image-charge correction: 1 s on 4 vCPUs (AMD EPYC).", "HSE06 ΔSCF core-level binding energy from a ground state and a core-hole run, 2 runs (72 atoms, 6 k-points, spin-polarised): 27 to 29 min each on 32 vCPUs (AMD EPYC).", "r²SCAN single point (12 atoms, 36 k-points, spin-polarised): 8 s on 4 vCPUs (AMD EPYC).", "r²SCAN ΔSCF core-level binding energy from a ground state and a core-hole run, 2 runs (72 atoms, 6 k-points, spin-polarised): 2.4 to 3.0 min each on 16 vCPUs (AMD EPYC).", "Together these used 32 vCPU-hours."]}}